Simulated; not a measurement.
{"formula": "SrTe", "space_group": "Pm-3m", "property": "infrared spectrum", "method": {"name": "r²SCAN+rVV10, from the harmonic vibrations at Γ and the Born charges, with the response to a field in r²SCAN", "program": "dft", "known_error": "In our tests of r²SCAN on 200 measured infrared and Raman lines of 41 crystals, half of the frequencies were within 1.6% and nine in ten within 7%, soft ones worst, but no intensity was compared with a measurement."}, "notes": ["By symmetry, the optical modes are T1u, seen in infrared spectra alone.", "The lines are at their harmonic, transverse frequencies. Stability away from Γ wasn't calculated. Intensities are areas, averaged over directions and for a mole of the formula as it's written. A relative one has the largest as 100. Only the main shares of the kinetic energy are given.", "The values leave out spin–orbit coupling.", "The remaining notes are on the crystal's structure and ground state.", "A real form can lie above another if it is made at high pressure or temperature. DFT can also misrank two forms, as r²SCAN puts rutile above anatase, and hcp Co above bcc.", "Without spin–orbit coupling, a narrow gap in r²SCAN+rVV10 of a compound of Sb, Te, Hg or Tl can be too wide as well as too narrow."], "structure": {"cell": {"a": 4.052}, "sites": [["Sr", "1a", 0, 0, 0], ["Te", "1b", 0.5, 0.5, 0.5]], "relaxed_in": "r²SCAN+rVV10", "starting_structure": "a calculated one from the Materials Project"}, "values": {"infrared_active_lines": 1, "strongest_line_cm-1": 81, "its_intensity_km_per_mol": 435, "total_intensity_km_per_mol": 435, "highest_polar_longitudinal_frequency_cm-1": 150, "lines": [{"frequency_cm-1": 81, "symmetry": "T1u", "relative_intensity": 100, "raman_active": false, "kinetic_energy": "Sr 59%, Te 41%"}]}, "ground_state": {"method": "r²SCAN+rVV10", "program": "dft", "energy_above_hull_meV_per_atom": 250, "magnetic_order": "none"}, "notes_on_the_results": {"notes": ["The Born charges, as means over directions and each element's atoms, are 2.78 for Sr and −2.78 for Te. A flat surface's strongest phonon polariton, at which the permittivity is −1, lies at 143 cm⁻¹.", "The remaining notes are on the crystal's structure and ground state.", "The crystal lies 250 meV per atom above another structure of this formula, one from the Materials Project in space group Fm-3m."]}, "run_times": {"this_property": ["r²SCAN+rVV10 finite-difference Γ-point phonons with their ground state (2 atoms, 500 k-points): 24 s on 4 vCPUs (Intel Xeon).", "r²SCAN DFPT permittivity and Born charges with their ground state (2 atoms, 500 k-points, further k-points of its own for the field's response): 26 s on 4 vCPUs (Intel Xeon).", "Together these used 3.3 vCPU-minutes."]}}